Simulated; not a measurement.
{"formula": "LuTl3", "space_group": "Pm-3m", "property": "orbital make-up of the electronic states", "method": {"name": "r²SCAN, with Löwdin's projections of the states", "program": "our DFT code", "known_error": "In our tests on 61 crystals, our DFT code and VASP agreed within 0.05 eV on a centre and 1 point on a share nine times in ten, but another choice of orbitals often changes a share by 10 to 60% of itself, and typically moves a centre by 0.1 eV, or by 0.3 for an early metal's d and 0.7 for a metal's p."}, "notes": ["Our DFT code projects the states on free atoms' orbitals, made orthogonal by Löwdin's method, and our own script averages over energy, so counts and shares are approximate.", "A shell's centre is the mean energy of the middle 80% of its filled states, over all its element's atoms, and its marks are the means around their 10% and 90% points. Its count includes its share of the bonds, so a formally empty shell has one too.", "Energies are from the Fermi level, and states are counted down to −12 eV, or −17 for Lu 5d, Tl 6s and Tl 6p. A shell may have gaps between its marks, so its centre is a mean and needn't be a level. Weight in a distant band can pull a mark far out, and the centre too.", "Densities of states are of both spins, and are converged to about 5%, except beside narrow peaks and in dips. Those at the Fermi level are averaged over about 0.1 eV, so beside a steep edge they take in its tail.", "The rest of the states lies in shells that aren't named, such as most elements' outer s, or in no orbital, as between the atoms. Most metals' empty p shells aren't projected on, so their neighbours' counts and shares take in part of that weight.", "The d shell of Lu is wide enough to take in part of the neighbours' states, so its weight in the filled states and at the Fermi level can be too high.", "r²SCAN puts Lu's filled 4f levels too high, so their centre is too shallow.", "These states are calculated without spin–orbit coupling, which would split Lu 4f and Tl 6p."], "values": {"filled_shells": {"Lu 5d": {"electrons_per_atom": 2.1, "centre_eV": -2.45, "lower_mark_eV": -8.1, "upper_mark_eV": -0.2}, "Lu 4f": {"electrons_per_atom": 14.0, "centre_eV": -5.87, "lower_mark_eV": -5.9, "upper_mark_eV": -5.8}, "Tl 6s": {"electrons_per_atom": 1.3, "centre_eV": -6.29, "lower_mark_eV": -9.4, "upper_mark_eV": -2.5}, "Tl 6p": {"electrons_per_atom": 1.8, "centre_eV": -3.1, "lower_mark_eV": -8.4, "upper_mark_eV": -0.5}}, "states_at_the_fermi_level_per_eV_per_atom": 0.48, "mean_states_per_eV_per_atom_in_ranges_from_the_fermi_level": {"−1.5 to 0 eV": 0.56, "−0.3 to 0 eV": 0.58, "0 to 0.3 eV": 0.35, "0 to 1.5 eV": 0.42}, "shares_at_the_fermi_level_percent": {"Tl 6p": 47, "Lu 5d": 37, "Tl 6s": 12, "the rest": 5}, "states_at_the_fermi_level_per_eV_per_atom_of_its_element": {"Lu 5d": 0.72, "Lu 4f": 0.001, "Tl 6s": 0.074, "Tl 6p": 0.3}}, "structure": {"cell": {"a": 4.692}, "sites": [["Lu", "1a", 0, 0, 0], ["Tl", "3c", 0, 0.5, 0.5]], "relaxed_in": "r²SCAN", "starting_structure": "a measured one from the Crystallography Open Database"}, "ground_state": {"method": "r²SCAN", "program": "our DFT code", "energy_above_hull_meV_per_atom": 11, "magnetic_order": "none"}, "notes_on_the_results": {"notes": ["Within 1.5 eV of the Fermi level the density of states, per eV and atom and averaged over about 0.1 eV, is highest (0.65) at −1.00 eV. It stays above half of that from −2.38 to +0.18 eV, which reaches beyond those 1.5 eV. Within 1.5 eV of the Fermi level it is lowest (0.27) at +0.30 eV."]}, "run_times": {"this_property": ["Our DFT code, r²SCAN single point with density of states (4 atoms, 8×8×8 k-mesh, 14×14×14 k-mesh for the density of states): 12 s on 4 vCPUs (AMD EPYC)."]}}